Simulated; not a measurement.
{"formula": "SrAgSbTe3", "space_group": "P2_1/m", "property": "large polarons", "method": {"name": "r²SCAN+rVV10, by Fröhlich's model and Feynman's solution of it, from the band masses, the Born charges and the vibrations at Γ, with the response to a field in r²SCAN", "program": "dft", "known_error": "In our tests on six simple semiconductors and halides, the electrons' coupling lay within 20% of the value that follows from measurements in five (listed by Devreese, arXiv:cond-mat/0004497) and was half of it in CuCl (whose measured phonon we took from memory), and holes, edges of d or f bands and compounds of Pb, Bi or Po weren't tested."}, "notes": ["Spin–orbit coupling is left out. Where an edge is made of the levels of Sb or Te, other than s levels, it can change that carrier's mass severalfold, and the other values change with the mass.", "Masses are in electron masses, at the polar phonons' energy from each band edge, and α is the Fröhlich coupling. The model leaves out short-range forces, which can trap a carrier whatever its α.", "Here k is in the reciprocal vectors of the cell that is given.", "The remaining notes are on the crystal's structure and ground state.", "r²SCAN+rVV10 puts Cu's and Ag's filled d levels too high, so such a compound's gap is typically 0.6 to 1.1 eV too narrow, and can close.", "With spin–orbit coupling a gap in r²SCAN+rVV10 is usually too narrow, so it needn't be nearer the real one than the gap without."], "caution": "Some of these results are doubtful; see the notes after them.", "values": {"electron_frohlich_coupling": 0.905, "electron_polaron_binding_meV": 15, "electron_polaron_mass_m_e": 0.29, "hole_frohlich_coupling": null, "hole_polaron_binding_meV": null, "hole_polaron_mass_m_e": null, "mean_longitudinal_polar_phonon_meV": 17}, "structure": {"cell": {"a": 8.946, "b": 4.425, "c": 9.771, "beta": 102.9}, "sites": [["Ag", "2e", 0.0739, 0.25, 0.0805], ["Sr", "2e", 0.1842, 0.25, 0.7567], ["Sb", "2e", 0.6702, 0.25, 0.6494], ["Te", "2e", 0.1037, 0.25, 0.383], ["Te", "2e", 0.5672, 0.25, 0.337], ["Te", "2e", 0.7433, 0.25, 0.9798]], "relaxed_in": "r²SCAN+rVV10", "starting_structure": "a calculated one from the Alexandria database"}, "ground_state": {"method": "r²SCAN+rVV10", "program": "dft", "energy_above_hull_meV_per_atom": 42, "magnetic_order": "none"}, "notes_on_the_results": {"notes": ["ε∞ is 12.64 and ε₀ is 45.6, and 1/ε∞ − 1/ε₀, as a mean over directions, is 0.0546. The longitudinal polar modes that screen most lie between 11 and 20 meV.", "Electrons, at the zone-boundary point k = (0.5, 0, 0): the conductivity mass is 0.23, and α uses ⟨√m⟩² = 0.35. Summed over the polar modes, α is 0.91, and with a mean phonon of 17 meV the length √(ħ/2mω) is 25.3 Å. The polaron is bound by 15.5 meV, and its mass is 0.29. With the band's anisotropy, the coupling adds to the polaron's mass, to first order, as α = 1.37 would in a round band. By direction and band, the masses run from about 0.10 to 5.8 or more, so one mass stands for them only roughly.", "Holes, at Γ: the conductivity mass is 0.77, and α uses ⟨√m⟩² = 1.3. Summed over the polar modes, α is 1.69, and with a mean phonon of 17 meV the length √(ħ/2mω) is 13.3 Å. The polaron is bound by 29.4 meV, and its mass is 1.4. With the band's anisotropy, the coupling adds to the polaron's mass, to first order, as α = 3.07 would in a round band. By direction and band, the masses run from about 0.20 to 90 or more, so one mass stands for them only roughly. The conductivity mass and the polaron's mass are unsure, since they depend on how the band is interpolated and averaged between the calculated directions. None of these numbers for the holes counts as a value, since in some directions their band turns back short of the energy at which its mass is fitted, so that the fitted masses jump from one direction to the next.", "Each band within 0.12 eV of an edge is calculated out to 0.4 Å⁻¹ from it, and interpolated smoothly between the calculated directions. The conductivity mass is from the carriers' mean squared speed in those bands, by Boltzmann's weights. Their kT is set to two fifths of the phonons' energy, so that a parabolic band's current would be carried at that energy.", "For the coupling and the range of masses, a band is taken as a parabola in each direction, which understates α and the polaron's mass where it flattens further out. Where it doesn't reach the phonons' energy, the parabola is fitted where it comes nearest to that, and is rough. In the coupling, a split-off band counts by its Boltzmann factor at 300 K, or is left out if it's over 0.04 eV away and flat in some direction. A polaron's mass is the conductivity mass times the factor that Feynman's whole solution gives for the ellipsoid that best fits its band.", "With so narrow a calculated gap, ε∞ and a light band's mass can be far off, and the polarons' values with them."]}, "run_times": {"this_property": ["r²SCAN+rVV10 finite-difference Γ-point phonons with their ground state (12 atoms, 72 k-points): 4.2 min on 16 vCPUs (Intel Xeon).", "r²SCAN DFPT permittivity and Born charges with their ground state (12 atoms, 72 k-points, further k-points of its own for the field's response): 3.0 min on 16 vCPUs (Intel Xeon).", "r²SCAN+rVV10 single point with band energies, 2 runs (12 atoms, 72 k-points, bands at 105 k-points): 21 to 34 s each on 16 vCPUs (Intel Xeon).", "r²SCAN+rVV10 single point with band energies (12 atoms, 72 k-points, bands at 169 k-points): 68 s on 4 vCPUs (Intel Xeon).", "Together these used 2.2 vCPU-hours."]}}